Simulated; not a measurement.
{"formula": "Ca2LaTaO6", "space_group": "Pc", "property": "electric field gradients and quadrupole couplings", "method": {"name": "r²SCAN", "program": "dft", "known_error": "In our tests on 74 crystals, 83 quadrupole couplings of various elements lay typically 10% from the measured ones, and within 25% four times in five, though small ones can be far off."}, "notes": ["The gradients are for atoms at rest. Vzz is the tensor's principal value of largest size. A coupling is the size of eQVzz/h, for the isotope's tabulated quadrupole moment Q (Stone, IAEA, INDC(NDS)-0833, 2021). A site's number counts its element's sites in the structure's order.", "Spin–orbit coupling is left out, which can move the gradients at and beside Ta. In our tests it moved some heavy elements' by next to nothing, and Bi's in Bi₂Se₃ by over half.", "The remaining notes are on the crystal's structure and ground state.", "In a wide-gap oxide of Ti, V, Nb, Ta, Mo or W, the gap in r²SCAN is typically 0 to 15% below the measured edge of absorption, by our tests."], "caution": "Some of these results are doubtful; see the notes after them.", "structure": {"cell": {"a": 5.661, "b": 5.901, "c": 9.926, "beta": 124.64}, "sites": [["Ca", "2a", 0, 0.1954, 0], ["Ca", "2a", 0.2287, 0.2478, 0.7458], ["La", "2a", 0.4611, 0.3029, 0.4909], ["Ta", "2a", 0.7268, 0.2476, 0.2435], ["O", "2a", 0.0669, 0.068, 0.2984], ["O", "2a", 0.3899, 0.4278, 0.1931], ["O", "2a", 0.4829, 0.0307, 0.6759], ["O", "2a", 0.6167, 0.2979, 0.0162], ["O", "2a", 0.8459, 0.1951, 0.4742], ["O", "2a", 0.9691, 0.4708, 0.8132]], "relaxed_in": "r²SCAN", "starting_structure": "a calculated one from the Materials Project"}, "values": {"sites": {"Ca1": {"Vzz_1e21_V_per_m2": -2.66, "asymmetry": 0.65, "isotope": "43Ca", "quadrupole_coupling_size_MHz": 2.62, "highest_NQR_line_MHz": 0.536}, "Ca2": {"Vzz_1e21_V_per_m2": -1.21, "asymmetry": 0.9, "isotope": "43Ca", "quadrupole_coupling_size_MHz": 1.2, "highest_NQR_line_MHz": 0.234}, "La": {"Vzz_1e21_V_per_m2": -13.8, "asymmetry": 0.45, "Vzz_axis": "at 69° to its shortest bond (to O)", "isotope": "139La", "quadrupole_coupling_size_MHz": 69.0, "highest_NQR_line_MHz": 14.5}, "Ta": {"Vzz_1e21_V_per_m2": -7.21, "asymmetry": 0.8, "isotope": "181Ta", "quadrupole_coupling_size_MHz": 553, "highest_NQR_line_MHz": 110}, "O1": {"Vzz_1e21_V_per_m2": 1.25, "asymmetry": 0.15, "isotope": "17O", "quadrupole_coupling_size_MHz": 0.773, "highest_NQR_line_MHz": 0.231}, "O2": {"Vzz_1e21_V_per_m2": 2.33, "asymmetry": 0.25, "isotope": "17O", "quadrupole_coupling_size_MHz": 1.44, "highest_NQR_line_MHz": 0.427}, "O3": {"Vzz_1e21_V_per_m2": -1.21, "asymmetry": 0.68, "isotope": "17O", "quadrupole_coupling_size_MHz": 0.747, "highest_NQR_line_MHz": 0.208}, "O4": {"Vzz_1e21_V_per_m2": -0.63, "asymmetry": 0.88, "isotope": "17O", "quadrupole_coupling_size_MHz": 0.39, "highest_NQR_line_MHz": 0.105}, "O5": {"Vzz_1e21_V_per_m2": -0.54, "asymmetry": 0.23, "isotope": "17O", "quadrupole_coupling_size_MHz": 0.331, "highest_NQR_line_MHz": 0.098}, "O6": {"Vzz_1e21_V_per_m2": 1.72, "asymmetry": 0.87, "isotope": "17O", "quadrupole_coupling_size_MHz": 1.06, "highest_NQR_line_MHz": 0.288}}}, "ground_state": {"method": "r²SCAN", "program": "dft", "energy_above_hull_meV_per_atom": 0, "magnetic_order": "none"}, "notes_on_the_results": {"notes": ["Where the asymmetry is near 1, Vzz's sign and axis say little."]}, "run_times": {"this_property": ["r²SCAN single point with electric field gradients (20 atoms, 150 k-points): 14 s on 16 vCPUs (AMD EPYC)."]}}